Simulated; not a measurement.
{"formula": "RuSbTe", "space_group": "Pmn2_1", "property": "band gap", "method": {"name": "HSE06, without phonons or spin–orbit coupling, but for the values that name the coupling", "program": "dft", "known_error": "In our tests HSE06 closed several narrow gaps, of up to 0.3 eV, and an optical one of 0.75 eV. A zero can also be false where the real crystal has a lower symmetry."}, "notes": ["The calculation keeps the crystal's symmetry, so it could miss a gap that needs orbitals or charges to order, or atoms to pair."], "caution": "The crystal's structure or ground state is in some doubt; see the notes after the results.", "structure": {"cell": {"a": 3.676, "b": 5.626, "c": 6.557}, "sites": [["Ru", "2a", 0, 0.2448, 0], ["Sb", "2a", 0, 0.4564, 0.3541], ["Te", "2a", 0, 0.0531, 0.6325]], "relaxed_in": "r²SCAN", "starting_structure": "a calculated one from the Open Quantum Materials Database"}, "values": {"band_gap_eV": 0.0, "band_gap_with_spin_orbit_eV": 0.0}, "measured": ["Measured on RuSbTe (P21/c): band gap 0.5 eV."], "ground_state": {"method": "r²SCAN", "program": "dft", "energy_above_hull_meV_per_atom": 94, "band_gap_eV": 0.0, "band_gap_with_spin_orbit_eV": 0.0, "magnetic_order": "none"}, "notes_on_the_results": {"notes": ["When HSE06 is made self-consistent with spin–orbit coupling, there is still no gap.", "The remaining notes are on the crystal's structure and ground state.", "The crystal lies 94 meV per atom above another structure of this formula, one from our own calculations in space group P2_1/c.", "Another structure of this formula, one from the Materials Project in space group P2_1/c, lies 76 meV per atom below the crystal."]}, "run_times": {"this_property": ["HSE06 single point with band energies (6 atoms, 128 k-points, bands at 4 k-points): 24 s on 16 vCPUs (Intel Xeon).", "HSE06 single point (6 atoms, 128 k-points): 11 s on 16 vCPUs (AMD EPYC).", "r²SCAN+SOC single point with band energies (6 atoms, 200 k-points, with a search for the band edges over many further k-points): 16 s on 16 vCPUs (Intel Xeon).", "HSE06+SOC single point with band energies (6 atoms, 128 k-points, bands at 1 k-point): 4.8 min on 16 vCPUs (Intel Xeon).", "Together these used 91 vCPU-minutes."]}}